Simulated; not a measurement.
{"formula": "CoGa5", "space_group": "I4/mcm", "property": "surface energy and work function", "of": {"face": "(1 1 0)", "terminations": ["2 Ga, with Ga at 1.39 Å beneath it as cut", "Ga, with CoGa at 0.86 Å beneath it as cut"]}, "method": {"name": "r²SCAN on a slab", "program": "dft", "known_error": "In our r²SCAN tests, work functions were 0.2 eV too low on average and up to 0.7 (37 faces of 16 crystals), and five elements' mean surface energies within 21% of measurement; compounds' are untested."}, "notes": ["The slab has no spin, so any moment that Co would take up at the face is left out.", "The surface stress is rough: in our test on one face of a metal, it went from 0.8 to 1.9 N/m with the mesh and the thickness.", "The cut breaks 24.1 Ga–Ga (2.76 to 2.78 Å) and 9.6 Co–Ga (2.60 Å) bonds per nm², for the two new faces together.", "The slab's two sides differ, so its energy and stress are their means, and any pair of numbers is in the order of the terminations.", "The slab is bare and stoichiometric. A learned potential (PET-OMat) chose its cut and starting positions, from which r²SCAN relaxed it, with its middle held. A reconstruction may have been missed, and no other thickness was tried.", "The remaining notes are on the crystal's structure and ground state.", "r²SCAN puts the magnetic metals Cr, Fe and Co too low in energy beside many of their compounds, so one that has been made can seem unstable, most of all where that element is among its competing phases."], "values": {"mean_surface_energy_J_per_m2": 0.87, "work_function_eV": [4.6, 4.22], "mean_tensile_surface_stress_averaged_over_directions_N_per_m": 1.6, "outer_atoms_move_out_from_slab_middle_A": [{"Ga": 0.02}, {"Ga": -0.19}]}, "structure": {"cell": {"a": 6.363, "c": 9.232}, "sites": [["Co", "4a", 0, 0, 0.25], ["Ga", "4c", 0, 0, 0], ["Ga", "16l", 0.1544, 0.6544, 0.145]], "relaxed_in": "r²SCAN", "starting_structure": "a guess, made by putting other elements into another crystal's structure, and relaxing or resizing it with learned potentials", "slab": {"atoms": 36, "thickness_A": 13.5, "surface_cell": {"a": 6.45, "b": 6.45, "gamma": 91.5}}}, "ground_state": {"method": "r²SCAN", "program": "dft", "energy_above_hull_meV_per_atom": 17, "magnetic_order": "none"}, "run_times": {"this_property": ["The learned potential PET-OMat, first guess at the structure, which DFT may not use (12 atoms): 5 s on 4 vCPUs (AMD EPYC).", "The learned potential PET-OMat, screening and relaxations of candidate slabs, 3 runs (at most 112 atoms): from 58 s (1 face) to 5.6 min (12 faces) on 16 vCPUs (AMD EPYC), summing to 7.9 min.", "r²SCAN relaxation in a fixed cell, 5 runs (cell with vacuum): from 67 s (36 atoms, 36 k-points, 5 steps) to 5.4 min (48 atoms, 24 k-points, 9 steps) on 16 vCPUs (Intel Xeon), summing to 13 min.", "r²SCAN single point, 10 runs: from 47 s (12 atoms, 1,215 k-points) to 3.2 min (72 atoms, 45 k-points, cell with vacuum) on 16 vCPUs (Intel Xeon), summing to 17 min.", "Together these used 10 vCPU-hours.", "These runs were for 5 cuts of its faces together."]}}